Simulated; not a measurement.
{"formula": "MgTe", "space_group": "P6_3mc", "property": "relaxed structure and ground state", "method": {"name": "r²SCAN", "program": "ABINIT 10.8.3", "in_general": "The crystal is relaxed with density functional theory in ABINIT, a plane-wave PAW code, using r²SCAN, a meta-GGA functional, with spin. DFT starts from a learned potential's guess (PET-MAD or PET-OMat) where that lies near the starting structure, and from the starting structure too where the guess goes far. A few collinear magnetic orders are tried wherever a moment survives, and the relaxation keeps the starting symmetry unless such an order lowers it. All this is at 0 K, for perfectly ordered crystals, without zero-point energy, spin–orbit coupling, a Hubbard U or long-range dispersion forces. ABINIT's PAW files are the JTH set, which was made with PBE.", "caveats": ["Spin–orbit coupling, which is left out, may narrow this gap. In our tests on 257 tellurides, pooled over methods from PBE and r²SCAN to hybrids and G₀W₀, it took 0.2 eV off the gap in the median, and up to 0.6."]}, "values": {"volume_Å3_per_atom": 33.98, "density_g_per_cm3": 3.71, "formation_energy_eV_per_atom": -1.062, "band_gap_eV": 3.13, "least_direct_gap_eV": 3.13, "magnetic_order": "none"}, "structure": {"cell": {"a": 4.589, "c": 7.451}, "sites": [["Mg", "2b", "1/3", "2/3", 0], ["Te", "2b", "1/3", "2/3", 0.3765]], "relaxed_in": "r²SCAN", "starting_structure": "a measured one from the Crystallography Open Database", "before_relaxation": {"space_group": "P6_3mc", "cell": {"a": 4.54, "c": 7.395}, "sites": [["Mg", "2b", "1/3", "2/3", 0], ["Te", "2b", "1/3", "2/3", 0.37]]}}, "measured": ["Measured at an unlisted temperature: a = 4.540 Å and c = 7.395 Å (Klemm and Wahl, Zeitschrift für anorganische und allgemeine Chemie 266, 289, 1951; COD 1538744). The relaxed volume is 2.9% larger. In the measured cell, the relaxed fractional coordinates put every atom within 0.03 Å of its measured place."], "notes_on_the_results": {"notes": ["Relaxed MgTe: space group P6_3mc, 4 atoms in the primitive cell, 33.98 Å³ per atom, 3.71 g/cm³", "Neighbours: Mg has 4 Te (3 at 2.80 and 1 at 2.81 Å) [MgTe₄ tetrahedron]. Te has 4 Mg (3 at 2.80 and 1 at 2.81 Å).", "Formation energy: −1.062 eV per atom, from hcp Mg (space group P6_3/mmc) and trigonal Te (space group P3_121).", "Magnetism: no moments survive from a start with parallel spins.", "Band gap (r²SCAN): 3.13 eV, direct, at Γ. Spin–orbit coupling, which is left out, may narrow this gap. In our tests on 257 tellurides, pooled over methods from PBE and r²SCAN to hybrids and G₀W₀, it took 0.2 eV off the gap in the median, and up to 0.6."]}, "run_times": {"this_calculation": ["ABINIT, r²SCAN single point, 2 runs (4 atoms): 45 s (48 k-points, spin-polarised, light settings) and 81 s (196 k-points) on 16 vCPUs (AMD EPYC).", "The learned potential PET-OMat, finite-difference Hessian to precondition DFT's relaxation (4 atoms): 13 s on 4 vCPUs (Intel Xeon).", "ABINIT, r²SCAN relaxation (4 atoms, 48 k-points, 3 steps): 3.0 min on 16 vCPUs (AMD EPYC).", "ABINIT, r²SCAN single point with band energies (4 atoms, 75 k-points, bands at 63 k-points): 97 s on 16 vCPUs (AMD EPYC).", "Together these used 1.8 vCPU-hours."]}}